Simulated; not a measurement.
{"formula": "Bi2CoO6", "space_group": "Pnnm", "property": "magnetic ground state among collinear orders", "method": {"name": "r²SCAN+U (U = 2.3 eV on Co)", "program": "dft", "known_error": "On oxides and halides with a U in our tests, it told rightly whether a magnet has a net moment or is an antiferromagnet in 158 of 184, missed measured ordered moments by 0.3 μB on average, and gave an order to 10 of 11 that really have none. Its competing phases and elements may have used any of our builds. Put on one zero, their energies agreed within 0.13 meV per atom in nine of ten, but about one magnetic run in fifty ended in another state."}, "notes": ["The values leave out spin–orbit coupling."], "caution": "Some of these results are doubtful; see the notes after them.", "values": {"magnetic_order": "none", "kind_of_order_is_decided_in_this_method": true, "net_moment_μB_per_formula_unit": 0.0, "list_of_orders": [{"order": "no moments", "energy_meV_per_magnetic_atom": 0}, {"order": "parallel spins (1.7 μB on Co)", "energy_meV_per_magnetic_atom": 333}]}, "structure": {"cell": {"a": 5.285, "b": 5.337, "c": 8.555}, "sites": [["Bi", "4e", 0, 0, 0.1994], ["Co", "2c", 0, 0.5, 0], ["O", "4g", 0.1801, 0.1958, 0], ["O", "8h", 0.2028, 0.6507, 0.158]], "relaxed_in": "r²SCAN+U (U = 2.3 eV on Co)", "starting_structure": "a calculated one from the Alexandria database"}, "ground_state": {"method": "r²SCAN+U", "program": "dft", "energy_above_hull_meV_per_atom": 79}, "notes_on_the_results": {"notes": ["By their coarse meshes of k-points, the list's energies can be several meV off.", "Another structure of this formula, one from the Materials Project in space group P321, lies 35 meV per atom below the crystal.", "This is the lowest state found from seven collinear starts. The list's distances and energies, per Co, are from rougher runs with fewer k-points, on the structure relaxed from parallel spins. With the two compared states relaxed and with the full k-points, this state lies 94 meV per Co below parallel spins.", "A run that starts from free atoms' orbitals, with high parallel spins, ends instead in another metallic state with moments of 1.6 μB. That lies 39 meV per atom above the lowest state that a search of the orbitals finds, with both on a starting guess that a learned potential had relaxed and DFT hadn't.", "The crystal comes out as a metal with its U, which suits insulators: a U favours moments, and an order of charges or orbitals that would open a gap can be missed."]}}